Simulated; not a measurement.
{"material": "amorphous Ca₀.₉Sc₀.₁O₁.₀₅ on Ge", "family": "amorphous insulators on silicon, germanium and other cubic channels", "design": {"channel": "Ge", "host": "Ca", "guest": "Sc", "share": 0.1, "nitrogen": 0}, "what": "one periodic stack of amorphous Ca₀.₉Sc₀.₁O₁.₀₅ and Ge(001), with two interfaces", "formula": "Ca59Sc6Ge88O84", "method": "A stack is periodic, with two abrupt interfaces on Ge(001), and has no native oxide, interlayer, hydrogen or fixed charge. The insulator has just enough extra anions to take the electrons of the faces' cut bonds. The insulator was melted and quenched between the faces by the learned potential PET-MAD, with every mass set to 25 u, under restraints that keep the channel whole, its back bonds free of anions, the anions apart and the film unpolarised. Then r²SCAN relaxed it for up to about eight steps at one k-point, with the channel's inner planes held, and lined up the two sides by the potentials at their atoms. The insulator's edges are medians over 6 cells of the glass alone, which PET-MAD quenched and r²SCAN relaxed. They are from PBE0 with 1/ε∞ of exact exchange, in one snapshot of PET-MAD's zero-point and 300 K vibrations. The channel's edges are HSE06's at r²SCAN's lattice, with the valence edge raised as spin–orbit coupling raises r²SCAN's. The code is our DFT code, but for the channel's lattice and spin–orbit shift and the glass's ε∞, which are VASP's.", "check_against_measurements": {"summary": "This method failed its check, against internal photoemission from one group on 12 channels and photoemission from seven groups on silicon. Between channels, a change in the insulator's conduction edge over the channel's valence edge was 0.68 eV off (root mean square), where 0.5 was allowed and predicting no change gives 0.70. A change of insulator was 0.69 eV off for electrons, against 0.64, and 0.87 for holes, against 0.92. Without silica, both were about twice as far off as predicting no change. Against internal photoemission, the conduction edges of insulators other than silica lay 0.5 eV too low on silicon, on average, and 0.5 eV too high on germanium. Barriers for holes were 0.7 eV too high on average, and Al₂O₃'s and HfO₂'s on silicon 0.9 to 2.3 eV too high. Nine of the alloy channels weren't compared, SiGe among them. The channel's gap, which the barrier for electrons subtracts, is unchecked, as are the density, the permittivity and the bonds.", "properties": {}}, "caveats": ["The potential feels no long-range field, and it sets where the ions near the interface end up, and so the interface's dipole. Melting eight pairs again in r²SCAN moved their mean barriers by up to 0.7 eV, and the standard errors leave that out.", "A stack has a gap if r²SCAN gives it over 0.3 eV at its one k-point. The others are averaged in, and the mean is unsound if they are the majority.", "By our own rule, a cell is partly crystallised if its cations' strongest Bragg peak is over half a perfect crystal's. Glassy ones have 0.15 to 0.4 of it, and some lie between.", "The hybrid's gaps of these glasses can miss those of real films by about 2 eV either way. Silica's is 9.9 eV against a measured 8.9 (Afanas'ev and Stesmans, 2000)."], "this_stack": {"electron_barrier_ev": 1.963, "hole_barrier_ev": 2.391, "r2scan_gap_at_one_k_point_ev": 0.679}, "mean_of_all_stacks": {"electron_barrier_ev": 2.109, "hole_barrier_ev": 2.244, "percent_with_a_gap": 80.0}, "partly_crystallised": false, "strongest_bragg_peak_of_the_cations": 0.213, "mean_atom_of_the_channel_faces": {"bonds_to_insulator_anions": 2.062, "bonds_to_insulator_cations": 0.0, "bonds_along_the_face": 0.0, "share_with_under_four_bonds": 0.0}, "largest_force_left_ev_angstrom": 0.144, "quench_ps": 14.4, "structure_from_learned_potential": {"lattice_angstrom": [[11.361, 0.0, 0.0], [0.0, 11.361, 0.0], [0.0, 0.0, 35.893]], "sites_fractional": [["Ge", 0.0191, 0.0172, 0.3983], ["Ge", 0.2352, 0.2183, 0.3966], ["Ge", 0.0056, 0.4769, 0.4011], ["Ge", 0.3219, 0.7307, 0.4286], ["Ge", 0.4793, 0.9749, 0.3986], ["Ge", 0.782, 0.279, 0.3969], ["Ge", 0.5149, 0.5118, 0.3865], ["Ge", 0.7205, 0.7422, 0.4004], ["Ge", 0.1283, 0.3673, 0.3569], ["Ge", 0.3679, 0.1072, 0.3561], ["Ge", 0.1467, 0.8617, 0.3641], ["Ge", 0.3612, 0.6416, 0.3618], ["Ge", 0.6378, 0.3733, 0.3534], ["Ge", 0.881, 0.1277, 0.3579], ["Ge", 0.6208, 0.875, 0.3565], ["Ge", 0.8838, 0.6313, 0.3641], ["Ge", 0.0008, 0.2493, 0.3163], ["Ge", 0.2398, 0.9909, 0.3165], ["Ge", 0.0056, 0.7574, 0.3209], ["Ge", 0.2498, 0.5032, 0.3193], ["Ge", 0.4988, 0.2442, 0.3186], ["Ge", 0.7509, 0.0021, 0.3183], ["Ge", 0.4947, 0.7508, 0.3178], ["Ge", 0.7609, 0.5083, 0.318], ["Ge", 0.125, 0.125, 0.277], ["Ge", 0.375, 0.375, 0.277], ["Ge", 0.125, 0.625, 0.277], ["Ge", 0.375, 0.875, 0.277], ["Ge", 0.625, 0.125, 0.277], ["Ge", 0.875, 0.375, 0.277], ["Ge", 0.625, 0.625, 0.277], ["Ge", 0.875, 0.875, 0.277], ["Ge", 0.0, 0.0, 0.2374], ["Ge", 0.25, 0.25, 0.2374], ["Ge", 0.0, 0.5, 0.2374], ["Ge", 0.25, 0.75, 0.2374], ["Ge", 0.5, 0.0, 0.2374], ["Ge", 0.75, 0.25, 0.2374], ["Ge", 0.5, 0.5, 0.2374], ["Ge", 0.75, 0.75, 0.2374], ["Ge", 0.125, 0.375, 0.1978], ["Ge", 0.375, 0.125, 0.1978], ["Ge", 0.125, 0.875, 0.1978], ["Ge", 0.375, 0.625, 0.1978], ["Ge", 0.625, 0.375, 0.1978], ["Ge", 0.875, 0.125, 0.1978], ["Ge", 0.625, 0.875, 0.1978], ["Ge", 0.875, 0.625, 0.1978], ["Ge", 0.0, 0.25, 0.1583], ["Ge", 0.25, 0.0, 0.1583], ["Ge", 0.0, 0.75, 0.1583], ["Ge", 0.25, 0.5, 0.1583], ["Ge", 0.5, 0.25, 0.1583], ["Ge", 0.75, 0.0, 0.1583], ["Ge", 0.5, 0.75, 0.1583], ["Ge", 0.75, 0.5, 0.1583], ["Ge", 0.125, 0.125, 0.1187], ["Ge", 0.375, 0.375, 0.1187], ["Ge", 0.125, 0.625, 0.1187], ["Ge", 0.375, 0.875, 0.1187], ["Ge", 0.625, 0.125, 0.1187], ["Ge", 0.875, 0.375, 0.1187], ["Ge", 0.625, 0.625, 0.1187], ["Ge", 0.875, 0.875, 0.1187], ["Ge", 0.0007, 0.9974, 0.078], ["Ge", 0.2504, 0.2493, 0.0758], ["Ge", 0.0071, 0.4933, 0.0792], ["Ge", 0.2541, 0.7469, 0.0793], ["Ge", 0.4914, 0.0058, 0.0785], ["Ge", 0.7497, 0.2493, 0.0806], ["Ge", 0.4984, 0.5017, 0.0771], ["Ge", 0.7491, 0.7501, 0.0782], ["Ge", 0.1303, 0.3759, 0.0347], ["Ge", 0.3701, 0.1251, 0.0334], ["Ge", 0.1321, 0.8701, 0.0397], ["Ge", 0.3713, 0.6256, 0.0361], ["Ge", 0.6257, 0.369, 0.0407], ["Ge", 0.8688, 0.1244, 0.0407], ["Ge", 0.6124, 0.8758, 0.0411], ["Ge", 0.88, 0.6168, 0.0421], ["Ge", 0.9783, 0.2612, 0.0006], ["Ge", 0.2583, 0.975, 0.9942], ["Ge", 0.0271, 0.7176, 0.004], ["Ge", 0.2392, 0.5182, 0.992], ["Ge", 0.5191, 0.2409, 0.9968], ["Ge", 0.7159, 0.0203, 0.0036], ["Ge", 0.4764, 0.775, 0.9976], ["Ge", 0.7723, 0.4743, 0.0037], ["O", 0.4123, 0.8641, 0.4293], ["Ca", 0.3201, 0.7768, 0.6582], ["Sc", 0.5482, 0.1553, 0.5576], ["Ca", 0.7667, 0.667, 0.7452], ["Ca", 0.8667, 0.367, 0.6869], ["O", 0.7738, 0.8683, 0.5757], ["Ca", 0.2928, 0.6077, 0.8627], ["Ca", 0.1104, 0.1299, 0.9045], ["O", 0.514, 0.8525, 0.6585], ["O", 0.7511, 0.0312, 0.6586], ["Ca", 0.3311, 0.8216, 0.8082], ["Ca", 0.5235, 0.5225, 0.9473], ["O", 0.4582, 0.9743, 0.7884], ["Ca", 0.6042, 0.1139, 0.9107], ["Ca", 0.0309, 0.286, 0.4682], ["O", 0.1885, 0.7688, 0.448], ["Ca", 0.2693, 0.1305, 0.4867], ["Ca", 0.7335, 0.0258, 0.451], ["Ca", 0.8526, 0.1208, 0.8488], ["O", 0.4126, 0.61, 0.6732], ["O", 0.0112, 0.4981, 0.672], ["O", 0.6832, 0.1074, 0.8091], ["O", 0.9858, 0.2198, 0.6657], ["Ca", 0.7539, 0.7438, 0.9599], ["O", 0.4759, 0.0588, 0.5999], ["Ca", 0.5372, 0.5019, 0.5487], ["Ca", 0.1066, 0.0626, 0.645], ["O", 0.0569, 0.4314, 0.7897], ["O", 0.4973, 0.3393, 0.6823], ["Ca", 0.3753, 0.6228, 0.7374], ["Ca", 0.0594, 0.4114, 0.8517], ["O", 0.7359, 0.2301, 0.886], ["Sc", 0.93, 0.648, 0.654], ["Ca", 0.384, 0.0428, 0.6558], ["Ca", 0.6348, 0.9489, 0.6143], ["O", 0.6446, 0.7171, 0.8357], ["Ca", 0.3696, 0.1227, 0.8292], ["O", 0.7212, 0.2274, 0.439], ["O", 0.0039, 0.1912, 0.958], ["Ca", 0.7481, 0.6784, 0.5675], ["Ca", 0.2967, 0.0042, 0.7461], ["O", 0.4963, 0.3139, 0.9552], ["Ca", 0.5956, 0.6663, 0.6564], ["Ca", 0.0328, 0.5315, 0.7376], ["Ca", 0.6139, 0.2803, 0.8386], ["O", 0.6188, 0.1245, 0.981], ["O", 0.3405, 0.616, 0.8004], ["O", 0.1877, 0.1844, 0.599], ["O", 0.3107, 0.2579, 0.4382], ["O", 0.6953, 0.4406, 0.8129], ["O", 0.704, 0.2129, 0.738], ["O", 0.9169, 0.6616, 0.6004], ["Ca", 0.96, 0.854, 0.6005], ["O", 0.9559, 0.9863, 0.8982], ["O", 0.9575, 0.0579, 0.596], ["Ca", 0.8349, 0.8894, 0.6925], ["O", 0.0954, 0.4685, 0.4414], ["O", 0.7777, 0.6916, 0.6808], ["O", 0.8307, 0.4671, 0.7384], ["O", 0.2869, 0.4153, 0.6239], ["O", 0.5695, 0.6016, 0.7482], ["Ca", 0.5395, 0.5769, 0.8119], ["O", 0.2379, 0.1796, 0.7772], ["Ca", 0.6515, 0.9015, 0.8131], ["Ca", 0.0662, 0.1588, 0.5498], ["O", 0.6215, 0.5644, 0.6026], ["Ca", 0.3103, 0.3024, 0.5682], ["Ca", 0.8325, 0.0395, 0.7643], ["O", 0.5096, 0.3209, 0.5736], ["O", 0.1186, 0.6145, 0.9783], ["O", 0.7117, 0.1375, 0.5866], ["O", 0.247, 0.9303, 0.6271], ["Ca", 0.281, 0.4458, 0.4607], ["O", 0.2326, 0.1175, 0.6949], ["O", 0.9576, 0.7766, 0.9648], ["O", 0.1193, 0.131, 0.4216], ["O", 0.612, 0.6608, 0.5177], ["Sc", 0.8253, 0.8814, 0.8791], ["O", 0.1549, 0.0018, 0.5204], ["Ca", 0.9673, 0.9796, 0.9583], ["O", 0.0002, 0.2369, 0.8696], ["Ca", 0.5862, 0.5481, 0.4664], ["O", 0.8728, 0.369, 0.9833], ["O", 0.8665, 0.9134, 0.8252], ["O", 0.547, 0.7268, 0.9567], ["O", 0.1783, 0.9917, 0.9528], ["Ca", 0.2535, 0.3985, 0.7913], ["O", 0.3704, 0.8748, 0.9786], ["O", 0.4856, 0.27, 0.7807], ["O", 0.6253, 0.6137, 0.4082], ["O", 0.948, 0.174, 0.787], ["Ca", 0.6295, 0.1733, 0.6837], ["O", 0.3696, 0.7928, 0.8687], ["O", 0.8951, 0.3703, 0.4191], ["O", 0.3141, 0.4935, 0.9507], ["O", 0.4674, 0.4364, 0.4269], ["Ca", 0.628, 0.4061, 0.7467], ["O", 0.3913, 0.1399, 0.5318], ["Ca", 0.8784, 0.317, 0.9155], ["O", 0.8085, 0.723, 0.9016], ["O", 0.1599, 0.9035, 0.786], ["Ca", 0.0196, 0.7833, 0.8116], ["O", 0.3148, 0.8159, 0.721], ["O", 0.255, 0.4116, 0.8556], ["Ca", 0.0628, 0.1681, 0.7277], ["Ca", 0.5493, 0.7697, 0.8887], ["Ca", 0.358, 0.248, 0.7268], ["Ca", 0.0902, 0.8402, 0.7252], ["Sc", 0.5727, 0.1263, 0.7666], ["Ca", 0.5955, 0.3796, 0.6246], ["Ca", 0.8139, 0.0397, 0.5459], ["Sc", 0.3602, 0.4491, 0.6717], ["Ca", 0.2145, 0.8764, 0.8936], ["Ca", 0.7434, 0.2724, 0.5015], ["O", 0.5402, 0.0563, 0.4351], ["O", 0.47, 0.2043, 0.8742], ["Ca", 0.0783, 0.8907, 0.4764], ["Ca", 0.3877, 0.3604, 0.8984], ["O", 0.7033, 0.8157, 0.4441], ["O", 0.9182, 0.1995, 0.5115], ["O", 0.7066, 0.8841, 0.7466], ["O", 0.5836, 0.3853, 0.4978], ["Ca", 0.1095, 0.3507, 0.6368], ["O", 0.2212, 0.0431, 0.8616], ["O", 0.9404, 0.978, 0.4394], ["Ca", 0.7396, 0.5596, 0.8669], ["O", 0.2787, 0.4382, 0.7237], ["Ca", 0.5276, 0.877, 0.7213], ["O", 0.9754, 0.7093, 0.7541], ["O", 0.6603, 0.0944, 0.5097], ["Sc", 0.8352, 0.1494, 0.6282], ["O", 0.6624, 0.9422, 0.8814], ["Ca", 0.868, 0.3548, 0.7879], ["O", 0.9761, 0.9969, 0.7223], ["O", 0.7167, 0.5428, 0.9642], ["O", 0.4017, 0.6509, 0.4636], ["O", 0.9166, 0.4879, 0.8873], ["Ca", 0.1022, 0.0821, 0.8129], ["Ca", 0.9938, 0.6467, 0.9124], ["Ca", 0.5188, 0.2536, 0.4512], ["O", 0.4814, 0.0763, 0.7158], ["Ca", 0.5421, 0.8048, 0.4814], ["O", 0.1138, 0.7156, 0.8681], ["O", 0.772, 0.947, 0.9651], ["O", 0.5149, 0.5304, 0.8856], ["Ca", 0.2939, 0.015, 0.5724], ["O", 0.0034, 0.8071, 0.6624], ["O", 0.1868, 0.2993, 0.5094], ["O", 0.7462, 0.2913, 0.6482]]}, "structure_after_r2scan": {"lattice_angstrom": [[11.361, 0.0, 0.0], [0.0, 11.361, 0.0], [0.0, 0.0, 35.893]], "sites_fractional": [["Ge", 0.0249, 0.0125, 0.3952], ["Ge", 0.241, 0.2149, 0.3934], ["Ge", 0.0091, 0.4724, 0.398], ["Ge", 0.344, 0.7479, 0.4283], ["Ge", 0.4926, 0.9836, 0.3947], ["Ge", 0.7805, 0.273, 0.3969], ["Ge", 0.517, 0.5095, 0.3883], ["Ge", 0.7229, 0.7387, 0.3994], ["Ge", 0.1353, 0.3679, 0.3548], ["Ge", 0.3715, 0.105, 0.3532], ["Ge", 0.1495, 0.8565, 0.3623], ["Ge", 0.372, 0.6431, 0.3629], ["Ge", 0.6353, 0.3704, 0.3541], ["Ge", 0.881, 0.124, 0.3571], ["Ge", 0.6245, 0.8695, 0.3548], ["Ge", 0.8875, 0.6313, 0.3638], ["Ge", 0.0013, 0.2493, 0.3159], ["Ge", 0.2388, 0.9889, 0.3152], ["Ge", 0.0058, 0.7578, 0.3193], ["Ge", 0.2551, 0.5073, 0.3187], ["Ge", 0.4991, 0.2451, 0.3173], ["Ge", 0.7514, 0.0008, 0.3172], ["Ge", 0.4962, 0.749, 0.3166], ["Ge", 0.76, 0.507, 0.3184], ["Ge", 0.125, 0.125, 0.277], ["Ge", 0.375, 0.375, 0.277], ["Ge", 0.125, 0.625, 0.277], ["Ge", 0.375, 0.875, 0.277], ["Ge", 0.625, 0.125, 0.277], ["Ge", 0.875, 0.375, 0.277], ["Ge", 0.625, 0.625, 0.277], ["Ge", 0.875, 0.875, 0.277], ["Ge", 0.0, 0.0, 0.2374], ["Ge", 0.25, 0.25, 0.2374], ["Ge", 0.0, 0.5, 0.2374], ["Ge", 0.25, 0.75, 0.2374], ["Ge", 0.5, 0.0, 0.2374], ["Ge", 0.75, 0.25, 0.2374], ["Ge", 0.5, 0.5, 0.2374], ["Ge", 0.75, 0.75, 0.2374], ["Ge", 0.125, 0.375, 0.1978], ["Ge", 0.375, 0.125, 0.1978], ["Ge", 0.125, 0.875, 0.1978], ["Ge", 0.375, 0.625, 0.1978], ["Ge", 0.625, 0.375, 0.1978], ["Ge", 0.875, 0.125, 0.1978], ["Ge", 0.625, 0.875, 0.1978], ["Ge", 0.875, 0.625, 0.1978], ["Ge", 0.0, 0.25, 0.1583], ["Ge", 0.25, 0.0, 0.1583], ["Ge", 0.0, 0.75, 0.1583], ["Ge", 0.25, 0.5, 0.1583], ["Ge", 0.5, 0.25, 0.1583], ["Ge", 0.75, 0.0, 0.1583], ["Ge", 0.5, 0.75, 0.1583], ["Ge", 0.75, 0.5, 0.1583], ["Ge", 0.125, 0.125, 0.1187], ["Ge", 0.375, 0.375, 0.1187], ["Ge", 0.125, 0.625, 0.1187], ["Ge", 0.375, 0.875, 0.1187], ["Ge", 0.625, 0.125, 0.1187], ["Ge", 0.875, 0.375, 0.1187], ["Ge", 0.625, 0.625, 0.1187], ["Ge", 0.875, 0.875, 0.1187], ["Ge", 0.0, 0.9982, 0.078], ["Ge", 0.25, 0.2497, 0.0759], ["Ge", 0.0065, 0.4942, 0.079], ["Ge", 0.2538, 0.7482, 0.0791], ["Ge", 0.4911, 0.0061, 0.0781], ["Ge", 0.7502, 0.2494, 0.0805], ["Ge", 0.4991, 0.5018, 0.0774], ["Ge", 0.7491, 0.7501, 0.0783], ["Ge", 0.1299, 0.3774, 0.0341], ["Ge", 0.3699, 0.1263, 0.0325], ["Ge", 0.1314, 0.8723, 0.0393], ["Ge", 0.3738, 0.6279, 0.0356], ["Ge", 0.6279, 0.3716, 0.0404], ["Ge", 0.87, 0.1257, 0.0397], ["Ge", 0.6148, 0.8775, 0.0404], ["Ge", 0.8791, 0.618, 0.0414], ["Ge", 0.9783, 0.2639, 0.9993], ["Ge", 0.2578, 0.9749, 0.9929], ["Ge", 0.0258, 0.7214, 0.0037], ["Ge", 0.2385, 0.5221, 0.9917], ["Ge", 0.5212, 0.2432, 0.997], ["Ge", 0.7169, 0.0221, 0.0023], ["Ge", 0.4781, 0.7791, 0.9964], ["Ge", 0.7723, 0.4765, 0.0021], ["O", 0.4143, 0.8942, 0.4286], ["Ca", 0.3475, 0.7797, 0.6583], ["Sc", 0.5391, 0.1475, 0.5528], ["Ca", 0.7775, 0.6607, 0.7454], ["Ca", 0.8623, 0.3406, 0.694], ["O", 0.7666, 0.8586, 0.575], ["Ca", 0.3089, 0.6043, 0.8613], ["Ca", 0.111, 0.129, 0.9023], ["O", 0.5417, 0.8177, 0.6593], ["O", 0.7496, 0.0269, 0.6519], ["Ca", 0.3413, 0.8081, 0.8003], ["Ca", 0.519, 0.5283, 0.9477], ["O", 0.4702, 0.9689, 0.7864], ["Ca", 0.6146, 0.1025, 0.9111], ["Ca", 0.0161, 0.2666, 0.4635], ["O", 0.2037, 0.7684, 0.4454], ["Ca", 0.2662, 0.1132, 0.482], ["Ca", 0.749, 0.0318, 0.4508], ["Ca", 0.8598, 0.1147, 0.8488], ["O", 0.413, 0.5899, 0.6684], ["O", 0.0011, 0.4862, 0.6749], ["O", 0.6951, 0.104, 0.8068], ["O", 0.9824, 0.2102, 0.6607], ["Ca", 0.7544, 0.747, 0.959], ["O", 0.4877, 0.0476, 0.5954], ["Ca", 0.531, 0.4966, 0.5479], ["Ca", 0.1041, 0.0469, 0.6434], ["O", 0.0761, 0.4381, 0.7938], ["O", 0.4663, 0.2954, 0.6658], ["Ca", 0.3888, 0.6018, 0.7331], ["Ca", 0.0785, 0.4204, 0.8556], ["O", 0.7431, 0.2216, 0.8859], ["Sc", 0.932, 0.6396, 0.6552], ["Ca", 0.3646, 0.1002, 0.6458], ["Ca", 0.6264, 0.9237, 0.6155], ["O", 0.6562, 0.7116, 0.8333], ["Ca", 0.3785, 0.1096, 0.8288], ["O", 0.7383, 0.2345, 0.4427], ["O", 0.0066, 0.1955, 0.9564], ["Ca", 0.7452, 0.6645, 0.5687], ["Ca", 0.3077, 0.9988, 0.7422], ["O", 0.4964, 0.3193, 0.9561], ["Ca", 0.6054, 0.6302, 0.659], ["Ca", 0.0394, 0.5226, 0.7389], ["Ca", 0.6214, 0.268, 0.8387], ["O", 0.6182, 0.1262, 0.9803], ["O", 0.3531, 0.6008, 0.7974], ["O", 0.2026, 0.1532, 0.5955], ["O", 0.3206, 0.2463, 0.4349], ["O", 0.7047, 0.433, 0.8163], ["O", 0.708, 0.2054, 0.7335], ["O", 0.9146, 0.6492, 0.601], ["Ca", 0.9507, 0.8435, 0.6001], ["O", 0.9548, 0.991, 0.8972], ["O", 0.9534, 0.0477, 0.5933], ["Ca", 0.8329, 0.8863, 0.6899], ["O", 0.0901, 0.4604, 0.4398], ["O", 0.7848, 0.6814, 0.6818], ["O", 0.8468, 0.4551, 0.7444], ["O", 0.2559, 0.4099, 0.6178], ["O", 0.5841, 0.5819, 0.7461], ["Ca", 0.5492, 0.5703, 0.811], ["O", 0.2504, 0.1716, 0.7753], ["Ca", 0.6606, 0.8972, 0.8111], ["Ca", 0.066, 0.1353, 0.547], ["O", 0.6246, 0.5405, 0.6008], ["Ca", 0.2947, 0.2942, 0.5648], ["Ca", 0.8412, 0.0373, 0.7629], ["O", 0.4878, 0.3125, 0.568], ["O", 0.1181, 0.6191, 0.9779], ["O", 0.7242, 0.1868, 0.5771], ["O", 0.2634, 0.9285, 0.6276], ["Ca", 0.2686, 0.4206, 0.4604], ["O", 0.2317, 0.1138, 0.6928], ["O", 0.9565, 0.7814, 0.9645], ["O", 0.1204, 0.1322, 0.4168], ["O", 0.6145, 0.6601, 0.5194], ["Sc", 0.8327, 0.8774, 0.8773], ["O", 0.1557, 0.9841, 0.5174], ["Ca", 0.9674, 0.9838, 0.9574], ["O", 0.0042, 0.242, 0.866], ["Ca", 0.5948, 0.554, 0.4672], ["O", 0.8726, 0.371, 0.9817], ["O", 0.8784, 0.9108, 0.8237], ["O", 0.5472, 0.7316, 0.9551], ["O", 0.1799, 0.9928, 0.951], ["Ca", 0.2685, 0.3941, 0.7921], ["O", 0.3708, 0.8764, 0.977], ["O", 0.498, 0.2659, 0.78], ["O", 0.6368, 0.6049, 0.4072], ["O", 0.962, 0.1751, 0.7816], ["Ca", 0.6253, 0.1612, 0.6806], ["O", 0.3793, 0.7926, 0.8625], ["O", 0.8996, 0.3653, 0.413], ["O", 0.3094, 0.4943, 0.9499], ["O", 0.4654, 0.4429, 0.4298], ["Ca", 0.6542, 0.3945, 0.7549], ["O", 0.3882, 0.121, 0.5268], ["Ca", 0.883, 0.3159, 0.9145], ["O", 0.8136, 0.7217, 0.9013], ["O", 0.1677, 0.8981, 0.7827], ["Ca", 0.0301, 0.7781, 0.8102], ["O", 0.3363, 0.803, 0.7226], ["O", 0.2721, 0.4071, 0.8557], ["Ca", 0.0696, 0.1616, 0.7251], ["Ca", 0.5558, 0.7654, 0.8857], ["Ca", 0.3645, 0.243, 0.7252], ["Ca", 0.0923, 0.8347, 0.723], ["Sc", 0.5797, 0.1198, 0.7647], ["Ca", 0.6067, 0.3472, 0.6155], ["Ca", 0.8056, 0.0316, 0.5468], ["Sc", 0.3494, 0.4319, 0.6635], ["Ca", 0.2269, 0.8732, 0.8904], ["Ca", 0.7453, 0.2632, 0.5113], ["O", 0.571, 0.0759, 0.4241], ["O", 0.4781, 0.1939, 0.8745], ["Ca", 0.0775, 0.8728, 0.4743], ["Ca", 0.3984, 0.3526, 0.8988], ["O", 0.7105, 0.8139, 0.4426], ["O", 0.916, 0.1699, 0.5076], ["O", 0.7168, 0.8818, 0.7453], ["O", 0.5964, 0.3856, 0.4981], ["Ca", 0.0799, 0.3618, 0.6344], ["O", 0.2222, 0.0426, 0.8602], ["O", 0.9508, 0.973, 0.4368], ["Ca", 0.7469, 0.5576, 0.8679], ["O", 0.2863, 0.4257, 0.7184], ["Ca", 0.5376, 0.8721, 0.7201], ["O", 0.9833, 0.7036, 0.753], ["O", 0.6533, 0.0766, 0.5078], ["Sc", 0.8367, 0.1529, 0.6255], ["O", 0.6708, 0.9382, 0.8785], ["Ca", 0.8968, 0.3542, 0.7961], ["O", 0.9787, 0.9919, 0.7185], ["O", 0.7145, 0.5456, 0.9631], ["O", 0.433, 0.6819, 0.4627], ["O", 0.924, 0.4886, 0.8882], ["Ca", 0.1118, 0.079, 0.8094], ["Ca", 0.9995, 0.6486, 0.9134], ["Ca", 0.5318, 0.2572, 0.4512], ["O", 0.4856, 0.0702, 0.7147], ["Ca", 0.5616, 0.8184, 0.486], ["O", 0.1226, 0.7097, 0.8681], ["O", 0.7694, 0.9526, 0.9623], ["O", 0.5148, 0.5388, 0.8856], ["Ca", 0.2989, 0.9937, 0.5693], ["O", 0.0014, 0.8036, 0.6606], ["O", 0.1794, 0.2847, 0.5038], ["O", 0.7472, 0.2858, 0.6505]]}, "definitions": "The barrier for holes is the channel's valence edge less the insulator's, and that for electrons is the insulator's conduction edge less the channel's. By our own rule, the glass's valence edge passes over one filled level for every 20 anions, which in oxides usually puts it 0.2 to 0.7 eV under the highest, and with nitrogen can put it further. Its conduction edge passes over up to as many empty levels that are spread over fewer than ten atoms.", "run_times": ["r²SCAN and HSE06 on the channel's crystal in our DFT code (8 atoms): 44 s on 16 vCPUs (Intel Xeon).", "melt, quench and vibrations of the glass with PET-MAD, 6 runs (115 atoms): 2,684 to 2,909 s each on 4 vCPUs (AMD EPYC).", "r²SCAN relaxation of the glass in our DFT code, 6 runs (115 atoms): 146 to 559 s each on 16 vCPUs (AMD EPYC, Intel Xeon).", "levels of the glass in our DFT code, once with HSE06 and twice with dielectric-dependent PBE0, 6 runs (115 atoms): 338 to 557 s each on 16 vCPUs (AMD EPYC, Intel Xeon).", "melt and quench of the insulator on the channel with PET-MAD, 10 runs (237 atoms): 529 to 1,147 s each on 16 vCPUs (AMD EPYC, Intel Xeon).", "r²SCAN relaxation of the stack in our DFT code, 10 runs (237 atoms): 375 to 648 s each on 16 vCPUs (AMD EPYC, Intel Xeon)."]}